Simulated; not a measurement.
{"formula": "Y12Co5Ga", "space_group": "Immm", "property": "Bader charges", "method": {"name": "r²SCAN, with Bader's analysis of the density", "program": "our DFT code", "known_error": "In our tests on over 100 crystals, our DFT code's and VASP's mean charges of an element differed by 0.01 e in the median, and by about 0.3 e at most, in perchlorates, where our DFT code's match a calculation with all the electrons."}, "notes": ["Sites are numbered by element in the order of the structure's list, and are given only where an element's atoms differ by 0.05 e or more.", "A Bader charge is not an oxidation state: in a salt it's usually smaller, and in an alloy it also counts how the atoms share the space.", "Our own script averages the atoms' charges, and gives any maximum of the density on a bond between two like atoms of a non-metal or metalloid to those atoms.", "Electrons between the atoms, as in an electride, count as an atom's unless the density has a maximum there.", "The remaining notes are on the crystal's structure and ground state.", "r²SCAN puts the magnetic metals Cr, Fe and Co too low in energy beside many of their compounds, so one that has been made can seem unstable, most of all where that element is among its competing phases.", "r²SCAN can give a metal moments that are too large, or that the real one lacks, and can choose the wrong order."], "caution": "Some of these results are doubtful; see the notes after them.", "structure": {"cell": {"a": 9.407, "b": 9.515, "c": 9.836}, "sites": [["Y", "8l", 0, 0.1951, 0.2201], ["Y", "8m", 0.2981, 0, 0.3182], ["Y", "8n", 0.285, 0.1819, 0], ["Co", "2a", 0, 0, 0], ["Co", "4g", 0, 0.3813, 0], ["Co", "4j", 0.5, 0, 0.1094], ["Ga", "2c", 0.5, 0.5, 0]], "relaxed_in": "r²SCAN", "starting_structure": "a calculated one from the Alexandria database"}, "values": {"mean_charges_e": {"Y": null, "Co": -2.04, "Ga": -2.41}, "charges_of_unlike_sites_e": {"Co1": -2.51, "Co2": -1.91, "Co3": -1.94}, "mean_basin_volumes_Å3": {"Y": 20.5, "Co": 28.0, "Ga": 42.2}, "electrons_outside_the_atoms_per_formula_unit": null}, "ground_state": {"method": "r²SCAN", "program": "our DFT code", "energy_above_hull_meV_per_atom": 8, "magnetic_order": "antiferromagnetic"}, "notes_on_the_results": {"notes": ["The density has maxima away from the nuclei, whose 1.26 electrons per formula unit belong to no atom.", "Some are so faint that a small change of the density could remove them. Y has +1.16 e with them and about +1.05 without, so its charge is not settled.", "The basins leave out 3% of the cell, where the density is under 0.001 electrons per bohr³ or belongs to no atom."]}, "run_times": {"this_property": ["Our DFT code, r²SCAN single point with Bader charges (36 atoms, 108 k-points, spin-polarised): 3.1 min on 16 vCPUs (AMD EPYC)."]}}